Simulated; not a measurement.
{"title": "A matched pair for the selective deposition of Mo: Mo(cht)(CO)₃, with Hacac as the inhibitor, on W(110) and on Si₃N₄", "precursor": "Mo(cht)(CO)₃ [tricarbonyl(cycloheptatriene)molybdenum]", "inhibitor": "Hacac [acetylacetone (enol)]", "co-reactant": "H₂ [hydrogen]", "series": ["Selective deposition: each precursor, after Hacac [acetylacetone (enol)], on two surfaces. The first is bare W(110), and the second is amorphous Si₃N₄ with 4.3 NH₂ and 4.3 NH per nm²", "Selective deposition: Mo(cht)(CO)₃ [tricarbonyl(cycloheptatriene)molybdenum], after each inhibitor, on two surfaces. The first is bare W(110), and the second is amorphous Si₃N₄ with 4.3 NH₂ and 4.3 NH per nm²"], "method": "Plane-wave PAW DFT, on periodic slabs. Learned potentials quenched any glass and proposed the poses and paths, and r²SCAN+rVV10 refined the lowest, so it gives the structures, bond lengths and charges. The other functionals' energies are single points on those structures, with hybrids only where the slab has a gap. A lower pose or path may exist, and only a few sorts of first reaction were searched. On a layer those were up to three sorts at what is left of the surface, and one attack on the inhibitor.", "known_errors": "Such calculations failed our test of whether they predict a measured selectivity. A kinetic rule, which we fixed beforehand, turned their energies into a call of growth on one surface, on the other, or with no selectivity. It was right for 22 of 50 published cases (44%), where always saying “no selectivity” is right for 25. Of the 25 selective cases it got 6 and had 3 backwards, and it called 9 of the other 25 selective. Where all the functionals agreed it was right for 19 of 38. On 24 further cases it got 11, as does that same guess. This tests the slabs, the energies and that rule together, and says nothing of any one energy's accuracy. The simpler comparisons of rates that are given here weren't tested themselves, and neither they nor the methods' agreement should be read as a forecast of whether or where a film grows. Each surface is one small, ideal patch, which is taken to stay as it is. A rate is that of the most reactive site that was found, however scarce, so a face with few such sites can seem as reactive as one with many. Steps, grain boundaries, dirt, later reactions, the precursor's decomposition in the gas and the growth of nuclei are left out, so a ratio of first steps' rates isn't a film's selectivity. This method's transition states missed our check against measurements: r²SCAN+rVV10 put 18 of 19, mostly of small molecules on silicon and metals, lower against the gas than experiments do, and was off by 0.38 eV on average (76% of their mean size, or 3.7 decades in a rate at 250 °C), and rev-vdW-DF2 by 0.30 eV (59%). A second check judged r²SCAN+rVV10's mean errors by pass marks that we fixed beforehand. Its measurements are mostly of small molecules, and its desorptions mostly of weakly bound ones, near 200 K. The 55 free-energy barriers to desorption from metals were 22% off, mostly too high, which passes, but is no better than guessing one value for all (rev-vdW-DF2 was 30% off, mostly too low, and misses). Without Au and Ag r²SCAN+rVV10's error is 32%, which would miss. The 31 on bare oxides and graphite were 18% off, which passes (rev-vdW-DF2 was 29% off, and misses). The 20 prefactors of desorption were 1.5 decades off, mostly too high, which only just passes, but is no better than guessing one value for all. The 16 free-energy barriers to a first reaction on metals were 26% off, mostly too low, which misses (rev-vdW-DF2 was 26% off, mostly too low, and misses). The 14 free-energy barriers to a layer's decomposition on metals were 51% off, mostly too high, which misses, and is no better than guessing one value for all (rev-vdW-DF2 was 50% off, and misses). The worst was four times too high, in a perfect layer that left its fragments no free site, and 3 more layers gave no value. The 10 chances that a precursor reacts at a collision were 4.2 decades off, too high in 8, which misses, and is no better than guessing one value for all (rev-vdW-DF2 was 4.0 decades off, too high in 8, and misses). About half of those references are our estimates from the dose that saturates a face, whereas the calculation is for its best site. The 12 chances that H₂ or CH₄ reacts at a collision with a metal were 1.6 decades off, too high in 12, which passes (rev-vdW-DF2 was 1.0 decades off, too high in 10, and passes). The 43 full layers' densities were 27% off, which misses. On metals the outcome was right for 42 of 43 molecules that react on heating, and 18 of 27 that leave whole, which misses. Another 5 of its slowest cases hadn't ended. No rate was checked for a precursor of Mo, Ru or Hf, on a native oxide, or for any precursor on a layer. The Si₃N₄ slab isn't in its lowest form. The values here count from the slab as it was prepared, unless they say otherwise.", "definitions": "Energies are electronic ones, in eV, with no zero-point term. A binding energy, a top and a reaction energy count from the surface and the molecule apart, and are negative where they lie lower. A reaction's top is its highest saddle, or what stands in for one, and its products may lie higher still. Its barrier is that top above the whole molecule's bound state, as it's given. No barrier was searched between that state and the gas or a path's start, so the desorption barrier is taken as the binding's size. A reaction's values are those of the site where its path was followed, and its product may lie lower at another. A table of the fastest reaction's rates takes each method's own fastest at each temperature. But on a layer each reaction's way in from the gas was followed too, and gives the top where it's the harder step. A layer's loss counts from the intact layer, with any co-reactant apart. It's that of one of the better-held molecules, so a weaker one may go sooner, and the last ones later. A method that has no value for it is given r²SCAN+rVV10's in the fates. Those and the uptakes are a freshly dosed layer's, before any co-reactant. A star marks what is bound to the surface, and ·H a molecule or ligand that has taken up a hydrogen.", "rates": {"about": "Rates are by transition-state theory, from each named method's energies on r²SCAN+rVV10's structures, with a value for each temperature. The spread is the range of the methods' logarithms. rev-vdW-DF2 and optB88-vdW are close kin, so their agreement shows little. Gases are ideal, with their translation, rigid rotation, symmetry number and spin. Calculated vibrations are r²SCAN+rVV10's harmonic ones, of the whole molecule and of the surface's light atoms that it engages. A small imaginary one counts as real, and any under 50 cm⁻¹ is raised to that. Estimated vibrations come from a rule of ours, which turns a gas's rigid motions into soft vibrations and is fitted to calculated ones, so their prefactors are only typical ones. On 919 calculated states, most of them outside that fit, it misses the free energy's thermal part by 12% on average (about 13-fold in a rate at 280 °C), and by far more with bulky ligands, so it's shifted to match a like calculated state where there is one. For a bulky precursor that is bonded or reacting on an insulator's layer, that shift instead comes from fits of ours to how tightly its structure is held, made on about 4,000 calculated states. With each face left out in turn, they miss those states' thermal part by 5% on average (about threefold in a rate at 250 °C). They're less sure in the most crowded states, and at a top that is no saddle. On a conductor's layer the same fits are used, and are less sure, since they were made on insulators. They're corrected there by half of their mean miss on the clean face, for that precursor or else for others. Every site is taken to cover 0.2 nm², to match the calculated one, to ignore its neighbours and to trap each molecule that strikes it while it's empty. Desorption follows from that by detailed balance. “At once” marks a constant over kT/h, about 10¹³ s⁻¹, where this theory fails and no spread is given. A reaction's rate is how fast an unreacted site is converted for good, if that were its only reaction. A product can fall back until its by-product leaves, or until a further step uses it up, which is assumed to take a second. Only the time that a site spends unreacted is counted, so a rate can exceed that step's. A layer's group that leaves as a molecule counts as lost only once it's in the gas. An H atom that splits off an arriving molecule on a metal is assumed not to return. The rate includes the wait for a molecule, so it can't exceed the collisions, and methods that all reach that limit may still differ on the barrier. Tunnelling, other conformers and a weakly bound molecule's free gliding are left out, so the spread isn't the whole error. These are single steps on an ideal face, and not rates of growth.", "celsius": [150, 250, 350], "pressures_Pa": {"precursor": 10, "inhibitor": 100, "co-reactant": 100}}, "surfaces": {"W(110)": {"is": "bare W(110)", "work_function_eV": {"r²SCAN+rVV10": 4.99}}, "Si₃N₄": {"is": "amorphous Si₃N₄ with 4.3 NH₂ and 4.3 NH per nm²", "note": "This is one patch of 1.2 nm² of one glass, whose sites differ from each other and from other patches'. Its top has tetrahedra that share an edge, which may be unusually reactive.", "slab's_band_edges_from_the_vacuum_eV": {"r²SCAN+rVV10": {"highest_filled": -4.53, "lowest_empty": -0.76}, "HSE06-D3(BJ)": {"highest_filled": -5.15, "lowest_empty": -0.75}}}}, "precursor_on_the_clean_surfaces": {"W(110)": {"cell": "1.13 nm², 64 atoms before the gas, 3×3 k-points and 540 eV", "doubts": ["Some of these results are doubtful; see the notes after them."], "whole_molecule": {"held_by": "4 bonds between its Mo and the face's W, 9 bonds between its C and the face's W and 3 bonds between its O and the face's W", "shortest_distances_Å": {"its Mo to the face's W": 2.71, "its C to the face's W": 2.13, "its O to the face's W": 2.07}, "its_most_stretched_bond": "Mo–C, by 55%", "bader_charge_of_the_bound_molecule_e": -2.95, "binding_energy_eV": {"r²SCAN+rVV10": -6.57, "rev-vdW-DF2": -5.75, "optB88-vdW": -5.32, "spread": "1.25 eV (19%)"}, "vibrations": "calculated", "desorption": {"log10_prefactor_per_second_at_250_C": 21.5, "log10_rate_constant_per_second": {"r²SCAN+rVV10": [-58.3, -43.1, -32.7], "rev-vdW-DF2": [-48.5, -35.1, -26.1], "optB88-vdW": [-43.4, -31.0, -22.6], "spread": [14.9, 12.1, 10.1]}}}, "fastest_reaction_by_r²SCAN+rVV10_at_250_C": {"equation": "Mo(cht)(CO)₃ → C₁₀H₇MoO₃* + H*, by C–H scission", "doubts": ["Some of these results are doubtful; see the notes after them."], "sort": "scission of one of its C–H bonds", "lengths_at_its_top_Å": {"C–H, parting": 1.54}, "bader_charge_of_the_gas's_atoms_at_its_end_e": -4.06, "reaction_energy_eV": {"r²SCAN+rVV10": -7.28, "rev-vdW-DF2": -6.3, "optB88-vdW": -5.76, "spread": "1.52 eV (21%)"}, "vibrations": "calculated", "log10_prefactor_per_second_at_250_C": 12.9, "notes_on_the_results": {"doubts": ["Its reaction energy is that of a lower form of the product, to which no way was calculated."]}}, "other_reactions": [{"equation": "Mo(cht)(CO)₃ → Mo(cht)(CO)₂* + CO*", "doubts": ["Some of these results are doubtful; see the notes after them."], "r²SCAN+rVV10": {"reaction_energy_eV": -6.89}, "notes_on_the_results": {"doubts": ["At 250 °C its product mostly falls back.", "Its reaction energy is that of a lower form of the product, to which no way was calculated."]}}], "notes_on_the_results": {"doubts": ["The bound molecule has a bond far longer than in the gas (Mo–C, by 55%), so it's only loosely called whole. Its binding, and the barriers that count from it, are those of a molecule that has already opened or partly come apart."]}}}, "inhibitor_on_the_clean_surfaces": {"W(110)": {"cell": "1.13 nm², 64 atoms before the gas, 3×3 k-points and 540 eV", "whole_molecule": {"held_by": "2 bonds between its O and the face's W and 6 bonds between its C and the face's W", "shortest_distances_Å": {"its O to the face's W": 2.01, "its C to the face's W": 2.2}, "its_most_stretched_bond": "C–O, by 11%", "bader_charge_of_the_bound_molecule_e": -1.36, "binding_energy_eV": {"r²SCAN+rVV10": -3.12, "rev-vdW-DF2": -2.61, "optB88-vdW": -2.42, "spread": "0.70 eV (22%)"}, "vibrations": "calculated", "desorption": {"log10_prefactor_per_second_at_250_C": 20.7, "log10_rate_constant_per_second": {"r²SCAN+rVV10": [-16.9, -9.7, -4.8], "rev-vdW-DF2": [-10.7, -4.7, -0.6], "optB88-vdW": [-8.5, -2.9, 0.9], "spread": [8.4, 6.8, 5.7]}}}, "fastest_reaction_by_r²SCAN+rVV10_at_250_C": {"equation": "Hacac → C₅H₇O₂* + H*, by C–H scission", "doubts": ["Some of these results are doubtful; see the notes after them."], "sort": "scission of one of its C–H bonds", "lengths_at_its_top_Å": {"C–H, parting": 1.46}, "bader_charge_of_the_gas's_atoms_at_its_end_e": -1.91, "vibrations": "calculated", "log10_prefactor_per_second_at_250_C": 13.2, "notes_on_the_results": {"doubts": ["Its reaction energy is that of a lower form of the product, to which no way was calculated."]}}, "other_reactions": [{"equation": "Hacac → acac* + H*, by O–H scission"}]}, "Si₃N₄": {"cell": "1.16 nm², 105 atoms before the gas, 1×1 k-points and 540 eV", "whole_molecule": {"held_by": "2 hydrogen bonds between its O and the face's H", "shortest_distances_Å": {"its O to the face's H": 2.11}, "bader_charge_of_the_bound_molecule_e": 0.0, "binding_energy_eV": {"r²SCAN+rVV10": -0.72, "rev-vdW-DF2": -0.67, "optB88-vdW": -0.85, "HSE06-D3(BJ)": -0.76, "ωB97M-V": -0.76, "spread": "0.18 eV (25%)"}, "vibrations": "calculated", "desorption": {"log10_prefactor_per_second_at_250_C": 17.4, "log10_rate_constant_per_second": {"r²SCAN+rVV10": [10.2, 11.6, 12.5], "rev-vdW-DF2": [10.8, 12.0, 12.9], "optB88-vdW": [8.6, 10.3, 11.4], "HSE06-D3(BJ)": [9.7, 11.2, 12.2], "ωB97M-V": [9.6, 11.1, 12.1], "spread": [2.2, 1.7, 1.5]}}}, "fastest_reaction_by_r²SCAN+rVV10_at_250_C": {"equation": "NH₂* + Hacac → acac* + NH₃ (one of its paths)", "doubts": ["Its top is the highest structure on the lowest way through all that DFT's search calculated, and may be no true saddle.", "Some of these results are doubtful; see the notes after them."], "sort": "condensation of its O–H with the face's N–H group", "lengths_at_its_top_Å": {"O–H, parting": 1.83, "H–N, forming": 1.02, "Si–O, forming": 1.73}, "reaction_energy_with_the_by_product_in_the_gas_eV": {"r²SCAN+rVV10": -0.43, "rev-vdW-DF2": -0.37, "optB88-vdW": -0.56, "HSE06-D3(BJ)": -0.5, "ωB97M-V": -0.58, "spread": "0.21 eV (49%)"}, "vibrations": "calculated", "log10_prefactor_per_second_at_250_C": 11.9, "notes_on_the_results": {"doubts": ["An approximate top stands in for its transition state, so its rate is rough."]}}, "other_reactions": [{"equation": "Hacac → acac* + H*, by O–H scission, opening one of the face's Si–N bonds", "notes_on_the_results": {"doubts": ["At 250 °C its product mostly falls back."]}}, {"equation": "NH₂* + Hacac → acac* + NH₃ (one of its paths)", "r²SCAN+rVV10": {"reaction_energy_with_the_by_product_in_the_gas_eV": -0.04, "the_same_with_the_product_settled_to_a_lower_form_which_the_rates_do_not_use_eV": -0.2}}]}}, "inhibitor_layers": {"W(110)": {"form": "a layer of C₅H₇O₂ from Hacac, held by C–W and O–W bonds (Hacac → C₅H₇O₂* + ½ H₂)", "molecules_in_the_cell": 4, "molecules_per_nm2": 2.7, "height_Å": 4.1, "bonds_to_the_face": {"C–W": {"for_each_molecule": 4.0, "mean_Å": 2.34}, "O–W": {"for_each_molecule": 4.5, "mean_Å": 2.16}}, "share_of_the_face_hidden_from_above": 0.91, "widest_opening_from_above_Å": 1.3, "widest_opening_with_one_missing_Å": 5.1, "energy_of_adding_the_first_eV": {"r²SCAN+rVV10": -3.42, "rev-vdW-DF2": -3.03, "optB88-vdW": -3.04, "spread": "0.39 eV (11%)"}, "loss_by_H₂": {"equation": "C₅H₇O₂* + H₂ → Hacac + H*", "doubts": ["Some of these results are doubtful; see the notes after them."], "note": "In r²SCAN+rVV10 its top is crossed far faster than this, and the rate is set by the escape of what leaves.", "reaction_energy_with_the_by_product_adsorbed_eV": {"r²SCAN+rVV10": -0.29, "rev-vdW-DF2": -0.16, "optB88-vdW": -0.09, "spread": "0.20 eV (69%)"}, "reaction_energy_with_the_by_product_in_the_gas_eV": {"r²SCAN+rVV10": 2.28, "rev-vdW-DF2": 2.05, "optB88-vdW": 2.12, "spread": "0.23 eV (10%)"}, "vibrations": "calculated", "log10_rate_per_molecule_per_second": {"r²SCAN+rVV10": [-22.6, -14.3, -8.9], "rev-vdW-DF2": [-17.8, -10.5, -6.6], "optB88-vdW": [-17.8, -10.8, -7.1], "spread": [4.8, 3.8, 2.3]}, "notes_on_the_results": {"doubts": ["Its path passes through a minimum at -1.24 eV in r²SCAN+rVV10, and its rate includes the wait there, with another state's vibrations standing in for that minimum's.", "The layer is crowded, in that its weakest molecule gains 0.5 eV less than a lone one in r²SCAN+rVV10. Any one molecule's loss can relieve that, so a fast loss may only thin the layer."]}}}, "Si₃N₄": {"form": "a layer of C₅H₇O₂ from Hacac, held by O–Si bonds, in place of some of the face's NH₂ (Hacac + NH₂* → C₅H₇O₂* + NH₃)", "molecules_in_the_cell": 4, "molecules_per_nm2": 3.4, "height_Å": 4.0, "bonds_to_the_face": {"O–Si": {"for_each_molecule": 1.0, "mean_Å": 1.68}}, "hydrogen_bonds": {"the face's N–H to its O": {"for_each_molecule": 1.0, "mean_Å": 2.02}}, "share_of_the_face_hidden_from_above": 0.93, "widest_opening_from_above_Å": 1.2, "widest_opening_with_one_missing_Å": 3.9, "face's_protons_left_in_the_cell": {"N–H": 7}, "energy_of_adding_the_first_eV": {"r²SCAN+rVV10": -0.43, "rev-vdW-DF2": -0.37, "optB88-vdW": -0.56, "HSE06-D3(BJ)": -0.5, "ωB97M-V": -0.58, "spread": "0.21 eV (49%)"}, "notes_on_the_results": {"doubts": ["By r²SCAN+rVV10 this form wouldn't be taken up in 100 s at 100 Pa and then stay for a second, between 100 and 300 °C, so the layer may not form."]}}}, "precursor_on_a_full_layer": {"W(110)": {"cell": "1.48 nm², with 140 atoms in the slab and its layer, 2×2 k-points and a cutoff of 540 eV", "whole_molecule": {"held_by": "no bond or hydrogen bond, going by distances", "shortest_distances_Å": {"its C to an inhibitor's H": 2.59}, "height_of_its_Mo_above_the_undisturbed_layer's_highest_heavy_atom_Å": 3.6, "bader_charge_of_the_bound_molecule_e": -0.01, "binding_energy_eV": {"r²SCAN+rVV10": -0.66, "rev-vdW-DF2": -0.53, "optB88-vdW": -0.75, "spread": "0.22 eV (33%)"}, "vibrations": "estimated", "desorption": {"log10_prefactor_per_second_at_250_C": 17.9, "log10_rate_constant_per_second": {"r²SCAN+rVV10": [11.4, 12.7, "at once"], "rev-vdW-DF2": [12.9, "at once", "at once"], "optB88-vdW": [10.3, 11.8, 12.8], "spread": [2.6, null, null]}}}, "other_reactions": [{"equation": "Mo(cht)(CO)₃ → C₁₀H₇MoO₃* + H*, by C–H scission", "doubts": ["Some of these results are doubtful; see the notes after them."], "r²SCAN+rVV10": {"reaction_energy_eV": -0.37}, "notes_on_the_results": {"doubts": ["Its product has a MoC₁₀H₇O₃ with no bond to the face or the layer. Whether that would stay wasn't calculated."]}}]}, "Si₃N₄": "It isn't given here, since this layer isn't shown to stay at any of these temperatures, by any of the methods."}, "precursor_on_a_layer_with_one_molecule_missing": {"W(110)": {"cell": "1.48 nm², with 126 atoms in the slab and its layer, 2×2 k-points and a cutoff of 540 eV", "not_searched": ["No further reaction was searched, since in the learned potential the precursor reacts freely with the face itself."], "whole_molecule": {"held_by": "bonding of its C to the face's W, bonding of its Mo to the face's W and bonding of its O to the face's W", "shortest_distances_Å": {"its C to the face's W": 2.11, "its Mo to the face's W": 2.78}, "height_of_its_Mo_above_the_undisturbed_layer's_highest_heavy_atom_Å": -0.9, "bader_charge_of_the_bound_molecule_e": -2.43, "binding_energy_eV": {"r²SCAN+rVV10": -4.14, "rev-vdW-DF2": -3.54, "optB88-vdW": -3.34, "spread": "0.80 eV (19%)"}, "vibrations": "estimated", "desorption": {"log10_prefactor_per_second_at_250_C": 21.3, "log10_rate_constant_per_second": {"r²SCAN+rVV10": [-28.2, -18.7, -12.3], "rev-vdW-DF2": [-21.0, -12.9, -7.4], "optB88-vdW": [-18.6, -11.0, -5.8], "spread": [9.6, 7.7, 6.5]}}}, "fastest_reaction_by_r²SCAN+rVV10_at_250_C": {"equation": "Mo(cht)(CO)₃ → C₁₀H₇MoO₃* + H*, by C–H scission", "doubts": ["Some of these results are doubtful; see the notes after them."], "sort": "scission of one of its C–H bonds", "lengths_at_its_top_Å": {"C–H, parting": 1.52}, "reaction_energy_eV": {"r²SCAN+rVV10": -4.38, "rev-vdW-DF2": -3.7, "optB88-vdW": -3.32, "spread": "1.06 eV (24%)"}, "vibrations": "estimated", "log10_prefactor_per_second_at_250_C": 12.8, "notes_on_the_results": {"doubts": ["By r²SCAN+rVV10 at 250 °C its H could return within a second, so its rate holds only if that H is carried off."]}}}, "Si₃N₄": "It isn't given here, since this layer isn't shown to stay at any of these temperatures, by any of the methods."}, "comparison": {"about": "These are calculated steps on ideal slabs, and no forecast of whether or where a film grows, even where the methods agree. A rule that we built on such steps called 22 of 50 published cases of selective deposition rightly (44%), where always saying “no selectivity” gets 25. What follows comes from the same states as the rates above. The precursor's uptake is how often an empty site gains it for at least a second. Where the bound molecule stays that long, every collision is assumed to count, less any that a calculated saddle before that state turns back. Otherwise it's the collisions times the chance of its likeliest reaction that leaves its central atom there. It has a range where a product can fall back or carry that atom off, or where the whole molecule, if it ignored its neighbours, would fill most sites but leaves within a second, as the further step that uses that state up takes a second or no time. Where r²SCAN+rVV10 has a by-product leave within that second, its calculated exit is the further step, and gives no range. By our own criterion the inhibitor stays where a lone molecule takes the layer's form within 100 s at 100 Pa, and then can't return to the gas within a second. A form that loses an H to a metal, or an acidic one to a bare metallic nitride's N or a metal's adsorbed O (whose hop to the metal is assumed), stays instead unless it's over 0.2 eV uphill in free energy, with that H adsorbed or gone as H₂ at 0.1 Pa, and always where we lack the H's energy. The layer is then taken to be complete, unless heat removes one of its molecules, or takes one over the top of a scission on a metal (other than a β hydrogen's), within a second, which may only thin it, and the precursor then has no rate. Nor has it where a form that wouldn't last crosses such a top, or loses one of two fragments other than H, sooner than it returns to the gas. Otherwise, where no form stays the surface is taken to be clean, though a few molecules may still break there, and where only another form does, whose layer wasn't calculated, the precursor has no rate. A layer is full by our own cut-off on what a further molecule gains, and a missing molecule's site is as it was before the inhibitor came. Further bonds, cross-links and reactions of a molecule's leftover ligands are left out, and only a few sorts of loss were searched. A form that has given off a by-product is assumed not to return, though on a hydroxylated oxide it might, by taking a neighbouring OH's proton.", "the_inhibitor's_fate": {"W(110)": {"note": "These leave out its decomposition, which has no calculated rate.", "r²SCAN+rVV10": ["stays unless it decomposes", "stays unless it decomposes", "stays unless it decomposes"], "rev-vdW-DF2": ["stays unless it decomposes", "stays unless it decomposes", "stays unless it decomposes"], "optB88-vdW": ["stays unless it decomposes", "stays unless it decomposes", "stays unless it decomposes"]}, "Si₃N₄": {"r²SCAN+rVV10": ["reacts too slowly to stay", "reacts too slowly to stay", "reacts too slowly to stay"], "rev-vdW-DF2": ["reacts too slowly to stay", "reacts too slowly to stay", "reacts too slowly to stay"], "optB88-vdW": ["reacts too slowly to stay", "reacts too slowly to stay", "reacts too slowly to stay"], "HSE06-D3(BJ)": ["reacts too slowly to stay", "reacts too slowly to stay", "reacts too slowly to stay"], "ωB97M-V": ["reacts too slowly to stay", "reacts too slowly to stay", "reacts too slowly to stay"]}}, "log10_of_the_precursor's_uptake_on_W(110)_over_that_on_Si₃N₄": {"without the inhibitor": {"r²SCAN+rVV10": ["6.9 to 13.5", "6.8 to 12.0", "6.7 to 11.0"], "rev-vdW-DF2": ["7.5 to 15.4", "7.3 to 13.5", "7.2 to 12.2"], "optB88-vdW": ["4.8 to 12.3", "5.1 to 11.0", "5.3 to 10.1"], "spread": [3.1, 2.5, 2.1]}}, "at_250_C": {"the inhibitor": "By r²SCAN+rVV10, on W(110) the inhibitor stays unless it decomposes, and on Si₃N₄ it reacts too slowly to stay. On W(110) the layer's form comes from scission of its O–H bond, but a lone molecule mostly reacts by scission of one of its C–H bonds, from which no way to that form was calculated. On W(110) no rate is given for the layer's loss by heat. On Si₃N₄ the inhibitor would react in about 10^4.3 s, so a longer dose or a slightly lower barrier would leave some of it. On Si₃N₄ the inhibitor's own barrier is rough, as its top is no saddle.", "without the inhibitor": "By r²SCAN+rVV10, on W(110) the precursor binds by 6.6 eV and stays, and is assumed to be taken up at every collision, which is an upper limit, as any barrier on its way in is left out. On W(110) its bound state already has a bond far longer than in the gas, and so is partly reacted. On Si₃N₄ the precursor is taken up by reacting (Mo(cht)(CO)₃ → Mo(cht)(CO)₂* + CO), at about 10^-8 s⁻¹, or at very roughly 10^-3 s⁻¹ if the product of another path (N–H* + Mo(cht)(CO)₃ → N–Mo(CO)₃(cht·H)*), which can fall back, is used up at once. Its calculated uptake is at least tenfold faster on W(110) by all 3 methods."}}, "run_times": {"about": "Measured hours of all the calculations that this pair draws on, most of which other records share. A card is a GPU.", "programs": ["dft", "dft", "PET-MAD-S 1.6.0", "simple-dftd3 1.7"], "r²SCAN+rVV10": {"core_hours": 1440.54, "card_hours": 0.7}, "rev-vdW-DF2": {"core_hours": 152.52}, "optB88-vdW": {"core_hours": 144.68}, "HSE06-D3(BJ)": {"core_hours": 3.14, "card_hours": 0.15}, "ωB97M-V": {"core_hours": 14.12, "card_hours": 0.27}, "searches, and other runs": {"core_hours": 537.65, "card_hours": 0.31}}}